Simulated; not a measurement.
{"formula": "Zr4CuP", "space_group": "P4/mcc", "property": "dilute substitutional solute", "of": {"solute": "Ba"}, "method": {"name": "r²SCAN supercell, relaxed in a fixed cell and corrected for its strain", "program": "dft", "known_error": "In pure non-magnetic metals, plain r²SCAN missed 22 measured heats of solution by 0.13 eV on average and up to 0.5, 32 changes of volume by 0.6 Å³ and up to 3.8, with transition metals' the worst, and 18 bindings with a vacancy by 0.07 eV and up to 0.2, and all three heats at saturation were 0.3 to 0.7 eV too high; no compound was checked."}, "notes": ["One atom of Ba took the place of one of Cu or Zr or P in a supercell of 48 atoms that repeats every 10.6 Å, and the atoms were relaxed in the fixed cell. Each of three unlike sites was calculated."], "caution": "Some of these results are doubtful; see the notes after them.", "structure": {"cell": {"a": 6.499, "c": 5.355}, "sites": [["Zr", "8m", 0.1599, 0.3465, 0], ["Cu", "2a", 0, 0, 0.25], ["P", "2c", 0.5, 0.5, 0.25]], "relaxed_in": "r²SCAN", "starting_structure": "a calculated one from the Materials Project"}, "values": {"replaces": "Cu", "heat_of_solution_from_its_element_eV": 2.61, "chemical_potential_of_the_replaced_atom_for_that_heat_from_its_element_eV": -0.27, "heat_of_solution_at_saturation_eV": 2.61, "change_of_volume_Å3_per_solute_atom": 15.2}, "ground_state": {"method": "r²SCAN", "program": "dft", "energy_above_hull_meV_per_atom": 65, "magnetic_order": "none"}, "notes_on_the_results": {"notes": ["Its heat of solution on Cu is 2.61 eV, counted from bcc Ba (space group Im-3m). By these energies the host lies above a mixture of other phases, and so can't grow in equilibrium. The conditions that those would set stand in for its growth, with a chemical potential, counted from the element at 0 K, of −0.27 eV for Cu. The heat would be 3.19 eV on Zr and 3.51 eV on P. None of the compounds of Ba that were calculated would form first in that growth, so the heat at saturation is the same. The higher the heat at saturation, the less dissolves. The host lies 65 meV per atom above its competing phases of other formulas, and is taken as level with them for the chemical potentials, which is a convention: setting them by the host and some of those phases could move a heat by many times that much.", "With the Ba on Cu, relaxing moves the nearest atoms: 2 Cu by 0.13 Å outwards; 8 Zr by 0.13 Å outwards. The Ba stays on the site, and as nearest neighbours has 2 Cu at 2.81 Å and 8 Zr at 2.94 Å. By the cell's stress and the host's bulk modulus, each atom of Ba would swell the crystal by 15.2 Å³, or 81% of a mean atom's volume. For the fixed cell's strain, 0.07 eV has been taken off its energy there. For a large misfit, larger cells changed the heats by up to 0.2 eV in our three tests, and may change them by more. This state has no moments, and no run started with one on the solute.", "On Zr the Ba would change the volume by +13.5 Å³, and has 2 Cu at 2.81 Å, 3 Zr at 2.91 to 3.24 Å and 2 P at 3.09 Å. On P it would change the volume by +18.6 Å³, and has 2 P at 2.87 Å and 8 Zr at 2.95 Å.", "No site between the atoms was calculated. Each cell was relaxed again after the Ba had been pushed 0.3 Å off its place, so that no symmetry could hold it. That gained no more than 0.02 eV. A lower form may still have been missed. Zero-point motion and the entropy of vibrations are left out."]}, "run_times": {"this_property": ["Choice of a supercell: 3 s on 16 vCPUs (AMD EPYC).", "r²SCAN single point, 9 runs: from 7 s (12 atoms, 768 k-points) to 2.4 min (48 atoms, 3×3×3 k-mesh, spin-polarised) on 16 vCPUs, summing to 8.6 min.", "r²SCAN relaxation in a fixed cell, 9 runs (48 atoms, 3×3×3 k-mesh): from 23 s (4 steps) to 2.4 min (6 steps) on 16 vCPUs, summing to 10 min.", "Together these used 5.1 vCPU-hours.", "Its runs, timed or not, include those on the perfect crystal, but not any shared ones behind its elements' energies and its competing phases."]}}